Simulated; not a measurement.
{"formula": "Ir6InB5", "space_group": "C2/m", "property": "relaxed structure and formation energy", "method": {"name": "r²SCAN", "program": "our DFT code", "known_error": "On alloys and other crystals with few anions or none in our tests, it missed measured formation enthalpies by 0.05 eV per atom and volumes by 1.5% on average. Its competing phases and elements may have used any of our builds. Put on one zero, their energies agreed within 0.13 meV per atom in nine of ten, but about one magnetic run in fifty ended in another state."}, "notes": ["A learned potential took the relaxation's first steps, and DFT finished it. No distortion of lower symmetry was looked for, except any that an order of spins or orbitals brings, so the crystal may be unstable against one.", "The values with spin–orbit coupling rest on a further run, with no atom moved. All the others leave it out. In our tests on six compounds, our DFT code and VASP differed by 0.01 eV per atom on average in the coupling's effect on the formation energy.", "The hull is built from a list of measured and predicted phases of these elements, in the same method. Most of those were relaxed by a learned potential and then loosely by DFT, which in a few left the potential's cell as it was.", "In our tests the cohesive energies of 22 transition metals missed by 0.4 eV per atom on average, and a compound carries its elements' errors in proportion.", "The states at the Fermi level are averaged over about 0.1 eV.", "A label such as Ir1 counts that element's sites, in the structure's order.", "Our list of phases has no other structure of this formula, so none was compared."], "structure": {"cell": {"a": 6.482, "b": 8.652, "c": 6.162, "beta": 118.88}, "sites": [["Ir", "4i", 0.3327, 0, 0.7344], ["Ir", "8j", 0.1389, 0.2843, 0.7516], ["In", "2a", 0, 0, 0], ["B", "2d", 0, 0.5, 0.5], ["B", "4g", 0, 0.3057, 0], ["B", "4h", 0, 0.104, 0.5]], "relaxed_in": "r²SCAN", "before_relaxation": {"source": "a calculated one from the Alexandria database", "space_group": "C2/m", "cell": {"a": 6.425, "b": 8.792, "c": 6.189, "beta": 118.22}, "sites": [["Ir", "4i", 0.3341, 0, 0.7354], ["Ir", "8j", 0.1401, 0.2829, 0.7503], ["In", "2a", 0, 0, 0], ["B", "2d", 0, 0.5, 0.5], ["B", "4g", 0, 0.3071, 0], ["B", "4h", 0, 0.1029, 0.5]]}}, "values": {"formation_energy_eV_per_atom": -0.188, "energy_above_hull_meV_per_atom": 82, "cohesive_energy_eV_per_atom": 6.53, "band_gap_eV": 0.0, "states_at_fermi_level_per_eV_per_atom": 0.35, "unenhanced_sommerfeld_coefficient_mJ_per_K2_per_mol_of_atoms": 0.82, "density_g_per_cm3": 14.51, "volume_Å3_per_atom": 12.61, "magnetic_order": "none", "formation_energy_with_spin_orbit_eV_per_atom": -0.164, "band_gap_with_spin_orbit_eV": 0.0, "states_at_fermi_level_with_spin_orbit_per_eV_per_atom": 0.36, "dimensions_of_bonding": 3, "is_polar": false, "nearest_neighbours_Å": {"B–B": 1.8, "Ir–B": 2.07, "In–B": 2.65}, "neighbours": {"Ir1": "5 B (2 at 2.13, 1 at 2.19 and 2 at 2.23 Å), 5 Ir (2 at 2.69, 2 at 2.79 and 1 at 2.93 Å) and 1 In at 3.28 Å", "Ir2": "4 B at 2.07 to 2.31 Å, 4 Ir at 2.69 to 2.79 Å and 1 In at 2.80 Å", "In": "2 B at 2.65 Å and 10 Ir (4 at 2.80, 4 at 3.25 and 2 at 3.28 Å)", "B1": "6 Ir (2 at 2.19 and 4 at 2.31 Å)", "B2": "6 Ir (2 at 2.13 and 4 at 2.23 Å) and 1 In at 2.65 Å", "B3": "1 B at 1.80 Å and 4 Ir (2 at 2.07 and 2 at 2.13 Å)"}, "lowest_mixture_of_other_formulas": [{"formula": "IrB", "space_group": "Cmcm", "share_of_atoms": 0.7, "formation_energy_eV_per_atom": -0.26, "structure_is_by_analogy": true}, {"formula": "Ir9In5B4", "space_group": "P-62m", "share_of_atoms": 0.3, "formation_energy_eV_per_atom": -0.293, "structure_is_from": "the Materials Project"}], "energy_above_that_mixture_meV_per_atom": 82}, "notes_on_the_results": {"notes": ["The formation energy is relative to fcc Ir, tetragonal In and α-rhombohedral B.", "No lower state came from starting with parallel spins."]}, "run_times": {"relaxation_and_ground_state": ["The learned potential PET-MAD, first guess at the structure, which DFT may not use (12 atoms): 12 s on 4 vCPUs (AMD EPYC).", "Our DFT code, r²SCAN single point, 2 runs (12 atoms): 12 s (75 k-points, spin-polarised) and 20 s (216 k-points, light settings) on 4 vCPUs (Intel Xeon).", "Our DFT code, r²SCAN single point, 3 runs (12 atoms): from 6 s (216 k-points, spin-polarised, light settings) to 10 s (648 k-points) on 16 vCPUs, summing to 24 s.", "Our DFT code, r²SCAN relaxation (12 atoms, 294 k-points, 7 steps): 12 s on 16 vCPUs (Intel Xeon).", "Our DFT code, r²SCAN single point with band energies (12 atoms, 288 k-points, bands at 398 k-points): 14 s on 16 vCPUs (AMD EPYC).", "Our DFT code, r²SCAN single point with density of states (12 atoms, 150 k-points, 1,200-point k-mesh for the density of states): 8 s on 16 vCPUs (AMD EPYC).", "Our DFT code, r²SCAN+SOC single point with density of states (12 atoms, 150 k-points, 1,200-point k-mesh for the density of states): 38 s on 16 vCPUs (AMD EPYC).", "Together these used 29 vCPU-minutes."]}}